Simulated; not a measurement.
{"formula": "YMgO", "space_group": "Cmce", "property": "band gap", "method": {"name": "HSE06, without phonons or spin–orbit coupling", "program": "dft", "known_error": "In our tests HSE06 closed several narrow gaps, of up to 0.3 eV, and an optical one of 0.75 eV. A zero can also be false where the real crystal has a lower symmetry."}, "notes": ["The calculation keeps the crystal's symmetry, so it could miss a gap that needs orbitals or charges to order, or atoms to pair."], "caution": "The crystal's structure or ground state is in some doubt; see the notes after the results.", "values": {"band_gap_eV": 0.0}, "structure": {"cell": {"a": 15.836, "b": 5.633, "c": 5.65}, "sites": [["Y", "8d", 0.185, 0, 0], ["Mg", "8f", 0, 0.1838, 0.3257], ["O", "8e", 0.25, 0.2496, 0.25]], "relaxed_in": "r²SCAN", "starting_structure": "a calculated one from the Alexandria database"}, "ground_state": {"method": "r²SCAN", "program": "dft", "energy_above_hull_meV_per_atom": 66, "band_gap_eV": 0.0, "magnetic_order": "none"}, "notes_on_the_results": {"notes": ["The valence and conduction bands overlap, by at least 0.16 eV.", "The remaining notes are on the crystal's structure and ground state.", "The ground state's bands, in r²SCAN, touch or overlap only slightly, and that functional can close a real gap."]}, "run_times": {"this_property": ["HSE06 single point with band energies (12 atoms, 75 k-points, bands at 15 k-points): 2.9 min on 16 vCPUs (AMD EPYC)."]}}